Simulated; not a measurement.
{"step": "Ti(N(CH3)2)2Cl2* → Ti(N(CH3)2)2Cl* + Cl*", "covered_by": "Ti*, 26 in the cell, or 19.0 a nm²", "face": "γ-TiAl(110)", "about": "Part of a network of reactions for the thermal atomic layer deposition of TiAl on itself. The slab was cut from the crystal at rev-vdW-DF2's lattice (a = 2.808, c = 4.064 Å), and is 8.4 Å thick, with its lowest 57% of atoms held and Al outermost. Its indices are those of the usual four-atom cell, whose a is √2 times that one. In rev-vdW-DF2 it had the lowest surface energy, by only 1 to 3%, of 8 endings of 5 low-index faces that aren't polar, each in its smallest cell, at chemical potentials midway between those of the film's equilibria with its two neighbouring solids. In rev-vdW-DF2's tests of this slab with Cl, CO and an adatom, a finer k-mesh than the energies' moved an energy of adsorption by up to 0.02 eV (1.3%), a wider cell (where the site was the same) by 0.02 eV (1.4%), and more held layers by 0.09 eV (6.0%), where the percentages are of those energies' mean size. The film is taken to be this form of the crystal, though it may grow in another, or be amorphous. The clean slab has no moment in rev-vdW-DF2, but r²SCAN+rVV10 has a magnetic state that is 5 meV an atom lower, which isn't used.", "method": "Plane-wave PAW DFT in our DFT code. rev-vdW-DF2 made the structures and vibrations, from starts that learned potentials proposed, and r²SCAN+rVV10, optB88-vdW and RPBE are single points on those structures. optB88-vdW is close kin to rev-vdW-DF2, so their agreement shows little. RPBE has no dispersion, so it binds large fragments too weakly, to the slab and to each other. A star marks what is adsorbed. Energies are electronic, with no zero-point energy unless they say so. PET-MAD ran with D3 dispersion. The slab is Al48Ti36, with its lowest 48 atoms held, in a cell of 1.37 nm² by 27.5 Å, with a dipole correction. Its k-mesh is 2×2 shifted for structures and 3×3 for energies, which are extrapolated from a Gaussian smearing of 0.2 eV. Each energy had a search for lower electronic states. rev-vdW-DF2's also tested for a magnet, and the other methods have spin only where it found one. In a bond or a structure the slab's atoms are marked (s) and the layer's (l), and z is from the slab's highest atom under the layer alone. Atoms count as bonded within 1.22 times the sum of their covalent radii plus 0.1 Å, and hollows of different stacking aren't told apart. Wavenumbers are with the slab held still, so by the reduced mass the stretch of a bond to one of its atoms is too low, by up to about half where that atom is much the lighter. The layer is held still too, so the stretch of a heavy atom's bond to one of its light atoms can be several times too low. The layer serves as the surface. Its atoms stay near their places in the lowest arrangement found in which all touch the slab, and none of the slab's moves by over about 1.8 Å. Each energy is taken against that layer alone. Whatever the equation names is added to the whole layer. Whether such a layer would form, or last at a process's temperature, isn't tested here. Each reactant and product is at its lowest found, in a cell of its own with the whole layer.", "the_layer_alone_in_rev-vdW-DF2": {"copies_by_their_bonds": {"Ti to 4 Al and 1 Ti": 12, "Ti to 1 Al": 10, "Ti to 2 Al": 4}, "contacts_of_bonding_length_between_copies": {"Ti–Ti": 82}}, "search": "The learned potential PET-MAD began 18 scans and 40 guesses with the bonds half made, and refined the lowest. DFT tried 1 of its lowest paths, and a lower one may exist. Moves between sites are taken to be faster than the step.", "known_errors": ["Against 15 barriers of small molecules on Ru, Rh, Ir and NiAl, derived from measurements (three are those of functionals that match molecular beams, one of them RPBE), the mean absolute error was 0.41 eV (46% of the mean size) in rev-vdW-DF2, 0.50 (55%) in r²SCAN+rVV10, 0.35 (39%) in optB88-vdW and 0.16 (18%) in RPBE. On average rev-vdW-DF2 put the 7 from the gas 0.56 eV (77%) too low, the 5 splittings on the surface 0.29 eV (31%) too low and the 3 recombinations 0.28 eV (22%) too high. In rev-vdW-DF2, 29 differences between them of over 0.2 eV (0.87 on average) were 58% off, and 86% had the right sign. So rev-vdW-DF2 missed our pass mark (0.2 eV and 25%, with differences under 50% off and 85% right in sign). RPBE met it. Trends between faces are barely tested. No measured case had a halogen, a precursor or a large ligand, or was on Mo or a silicide.", "In all 26 whole reactions that were checked against tabulated enthalpies (of metal halides, carbonyls and RuO₄), all four methods put the way from the gaseous precursor to the film too far uphill, by a mean 1.6 to 1.9 eV a molecule (47% to 57% of the mean size). Their spread doesn't show this error, and how it's shared among the steps is unknown.", "That check is of clean faces. Among spectators only two values were checked, water's binding among O on Ru and CO's barrier to burning among O on Rh (with 0.44 of a layer, against the measured 0.5), and the mean absolute error was 0.18 eV (20% of the mean size) in rev-vdW-DF2, 0.33 (37%) in r²SCAN+rVV10, 0.18 (21%) in optB88-vdW and 0.27 (30%) in RPBE. These are too few for a pass.", "A lower arrangement may exist. A fragment that is no step's reactant has seldom had such a start.", "Of 161 random states and tops on covered faces, a search twice as long from another seed found one lower by over 0.1 eV for 29 (18%), by 1.12 eV at most, and only a higher one for 25. It found one for 1 of the 2 that had none.", "In 14 random cases with no spin in the narrower cells, VASP's r²SCAN+rVV10 gave the saddles' heights over their two ends within 0.008 eV of this program's on average (1.0% of their mean size), and 0.04 eV at worst."], "outcome": "The top is a saddle that was converged on DFT's forces, with a negative curvature along its mode. DFT relaxations from its two sides gave the structures before and after it. Those could stop at 0.05 eV/Å, so either may be a shelf and no true minimum.", "top_above_the_reactants_eV": {"covered": {"rev-vdW-DF2": 0.04, "r²SCAN+rVV10": 0.03, "optB88-vdW": 0.04, "RPBE": -0.01, "range": "0.05 eV, of values near zero (0.01 eV without RPBE)"}, "clean": {"rev-vdW-DF2": 0.56, "r²SCAN+rVV10": 0.64, "optB88-vdW": 0.56, "RPBE": 0.47}}, "top_above_the_free_molecule_eV": {"covered": {"r²SCAN+rVV10": -7.01, "RPBE": -3.77, "signs": "agree"}, "clean": {"rev-vdW-DF2": -1.76, "r²SCAN+rVV10": -1.87, "optB88-vdW": -1.84, "RPBE": 0.04}}, "rise_of_the_top_from_the_clean_face_eV": {"r²SCAN+rVV10": -5.14, "optB88-vdW": -4.44, "RPBE": -3.81, "signs": "agree"}, "rates": {"about": "By transition-state theory, at kT/h over the highest in free energy of the top and the two sides, with no tunnelling, diffusion or count of equivalent paths. Where two fragments meet, a constant is per site, and is to be multiplied by both coverages. The adsorbate's atoms vibrate harmonically on a rigid slab, with imaginary modes and those under 50 cm⁻¹ raised to that, which understates the entropy of what is loosely bound. They leave out the layer's own vibrations and the entropy of its arrangements. The products apart have no energy here, so no rise to them is counted.", "°C": [200, 300, 400], "forward": {"rev-vdW-DF2_zero_point_change_to_the_top_eV": -0.01, "rev-vdW-DF2_prefactor_over_the_top_at_300_°C_per_s": "4.2e+12", "log10_rate_constant_per_s": {"rev-vdW-DF2": [12.3, 12.4, 12.4], "r²SCAN+rVV10": [12.4, 12.4, 12.5], "optB88-vdW": [12.3, 12.4, 12.4], "RPBE": [12.8, 12.8, 12.8], "range": [0.5, 0.4, 0.4], "range_without_RPBE": [0.1, 0.0, 0.1]}}}, "in_rev-vdW-DF2": {"apart": {"Ti(N(CH3)2)2Cl2*": "Ti to 6 Ti; C to 1 Ti (×4); H to 1 Ti (×4); N to 2 Ti (×2); Cl to 1 Ti (×2)"}, "along_the_path": {"before": {"eV_against_the_top_on_the_structures_mesh": -0.04, "parting_Ti1–Cl21_Å": 2.59, "bonded": "Ti to 6 Ti; C to 1 Ti (×4); H to 1 Ti (×4); N to 2 Ti (×2); Cl to 1 Ti (×2)"}, "top": {"eV_against_the_top_on_the_structures_mesh": 0.0, "parting_Ti1–Cl21_Å": 2.98, "bonded": "Ti to 5 Ti; C to 1 Ti (×4); H to 1 Ti (×4); N to 2 Ti (×2); Cl to 1 Ti (×2)"}, "after": {"eV_against_the_top_on_the_structures_mesh": -0.97, "parting_Ti1–Cl21_Å": 4.67, "bonded": "Ti to 8 Ti; C to 1 Ti (×4); N to 2 Ti (×2); Cl to 3 Ti (×2)"}}, "at_the_top": {"bonds_to_the_slab_Å": {"Ti1–Ti(l)": [2.68, 2.71, 2.87, 2.9, 3.32], "C2–Ti(l)": [2.44], "H5–Ti(l)": [2.1], "N6–Ti(l)": [2.15, 2.27], "C7–Ti(l)": [2.56], "H10–Ti(l)": [2.15], "C11–Ti(l)": [2.43], "H12–Ti(l)": [2.1], "N15–Ti(l)": [2.15, 2.27], "C16–Ti(l)": [2.55], "H18–Ti(l)": [2.13], "Cl20–Ti(l)": [2.44], "Cl21–Ti(l)": [2.41]}, "own_bonds_Å": {"Ti1–N6": 2.38, "C2–N6": 1.47, "N6–C7": 1.47, "Ti1–N15": 2.42, "C11–N15": 1.47, "N15–C16": 1.47, "Ti1–Cl20": 2.63}, "bader_charge_e": "not given, as its basins were doubtful", "work_function_eV": {"the_layer_alone": 3.67, "with_it": 3.19}, "moment_of_the_cell_μB": 0.38, "wavenumbers_cm-1": "79i 56 59 85 112 125 150 154 158 175 184 206 211 219 222 228 234 254 263 301 314 333 336 371 376 498 507 863 865 1022 1025 1072 1073 1079 1081 1096 1097 1185 1186 1352 1354 1365 1368 1391 1393 1418 1419 1500 1502 1517 1518 2612 2619 2646 2656 2881 2884 2896 2900 2950 2954 2956 2957", "structure_Å": "Ti1 0.00 0.00 3.23; C2 -1.54 -2.56 4.50; H3 -2.44 -3.15 4.77; H4 -0.91 -2.45 5.40; H5 -0.87 -3.19 3.83; N6 -1.90 -1.28 3.88; C7 -3.04 -0.73 4.64; H8 -3.82 -1.50 4.79; H9 -2.73 -0.30 5.61; H10 -3.55 0.11 4.10; C11 1.69 2.54 4.49; H12 1.00 3.17 3.85; H13 2.62 3.10 4.69; H14 1.11 2.46 5.43; N15 1.97 1.24 3.88; C16 3.11 0.66 4.62; H17 3.91 1.41 4.77; H18 3.61 -0.18 4.06; H19 2.80 0.23 5.58; Cl20 -1.34 1.89 4.49; Cl21 1.65 -2.14 4.50; Ti(l) -2.49 -0.03 2.24; Ti(l) 2.52 -0.02 2.23; Ti(l) 0.02 1.33 0.69; Ti(l) -1.69 2.67 2.21; Ti(l) 0.01 -1.39 0.68; Ti(l) -1.95 -2.68 2.10; Ti(l) 2.00 2.63 2.08; Ti(l) 1.74 -2.75 2.17"}}, "notes": ["Past the top further bonds part, to give Ti(N(CH3)2)2* + 2 Cl*, so the path doesn't end at the equation's products."], "doubts": ["Some of these results are doubtful; see the notes after them."], "notes_on_the_results": {"doubts": ["Ti(N(CH3)2)2Cl2* moves distant atoms of the slab or the layer by up to 0.77 Å, so its energy may include a change of the face itself.", "Ti(N(CH3)2)2Cl2* has a moment, but r²SCAN+rVV10 would make the whole slab a magnet. So that method ran without spin, and its energy includes rev-vdW-DF2's change with spin, of -0.00 eV.", "In rev-vdW-DF2 1 of 2 starts of Ti(N(CH3)2)2Cl2* didn't stay as they were. The lowest of those became Ti(N(CH3)2)2Cl* + Cl*, 0.47 eV below the given state, which may be short-lived.", "On PET-MAD 77 of 112 starts of Ti(N(CH3)2)2Cl2* broke up, so it may split as it lands. Its state is only the lowest that stayed whole.", "The top moves distant atoms of the slab or the layer by up to 0.77 Å, so its energy may include a change of the face itself.", "The top has a moment, but r²SCAN+rVV10 would make the whole slab a magnet. So that method ran without spin, and its energy includes rev-vdW-DF2's change with spin, of -0.00 eV."]}, "run_times": ["a search for a fragment's layers with the learned potential PET-MAD (112 atoms): 2,841 s on 16 vCPUs (AMD EPYC).", "anneals by molecular dynamics, and relaxations with a learned potential, and not DFT (110 atoms): 113 s on one shared H100.", "relaxations with a learned potential, and not DFT (110 atoms): 1 s on one shared H100.", "rev-vdW-DF2 relaxation of a slab in our DFT code, 2 runs (110 atoms): 113 to 293 s each on 16 vCPUs (AMD EPYC).", "rev-vdW-DF2 single point on a slab in our DFT code, with a search for lower electronic states, 4 runs (110 to 131 atoms): 70 to 600 s each on 16 vCPUs (AMD EPYC, Intel Xeon).", "a search for a fragment's poses with the learned potential PET-MAD (131 atoms): 2,684 s on 16 vCPUs (AMD EPYC).", "a search for a step's saddles with the learned potential PET-MAD (131 atoms): 1,929 s on 16 vCPUs (AMD EPYC).", "rev-vdW-DF2 search for a saddle and its ends in our DFT code, with the learned potential PET-MAD choosing the steps (131 atoms): 2,083 s on 16 vCPUs (AMD EPYC).", "r²SCAN+rVV10 single point on a slab in our DFT code, with a search for lower electronic states, 2 runs (110 to 131 atoms): 227 to 236 s each on 16 vCPUs (AMD EPYC).", "optB88-vdW single point on a slab in our DFT code, with a search for lower electronic states (110 atoms): 69 s on 16 vCPUs (AMD EPYC).", "RPBE single point on a slab in our DFT code, with a search for lower electronic states (110 atoms): 75 s on 16 vCPUs (AMD EPYC).", "rev-vdW-DF2 single point on a slab in our DFT code, with a search for lower electronic states (131 atoms): 623 s on 32 vCPUs (AMD EPYC).", "optB88-vdW single point on a slab in our DFT code, with a search for lower electronic states (131 atoms): 484 s on 32 vCPUs (Intel Xeon).", "RPBE single point on a slab in our DFT code, with a search for lower electronic states (131 atoms): 385 s on 32 vCPUs (AMD EPYC).", "rev-vdW-DF2 force constants of an adsorbate by finite differences in our DFT code, 4 runs (131 atoms): 1,087 to 1,570 s each on 16 vCPUs (AMD EPYC)."]}